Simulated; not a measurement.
{"reaction": "InH2I → InH + HI", "what": "Reductive elimination of H–I from dihydridoiodoindium, in the gas", "about": "Each species is calculated as one uncharged molecule in vacuum, in its lowest form found, whatever its form in a real solid, liquid or vapour. Molecules are chosen to fill series, and some have never been made.", "series": ["Reductive elimination of H–I from MH2I, in the gas", "Reductive elimination of H–X from InH2X, in the gas"], "method": {"program": "The DFT code, in Gaussian basis sets, with all electrons and scalar relativity (X2C).", "structures": "Shapes, conformers and spins were searched with the learned potential OrbMol-v2. The lowest few of each spin were then relaxed in PBE0-D3(BJ), which also gave the harmonic vibrations. That used x2c-TZVPPall on C and H, and the energies' basis on other atoms.", "energies": "Single points on those structures, each with a search for lower electronic states, in x2c-TZVPPall (quadruple zeta from K on) with added diffuse functions, and with no counterpoise correction. Open shells are unrestricted, and so is a singlet where that lowers it. Each species has the spin that is lowest in ωB97M-V, which is the main method. ωB97M(2) is a double hybrid.", "CCSD(T)": "On restricted Hartree–Fock orbitals, in x2c-TZVPPall, plus MP2's change on going to x2c-QZVPPall with added diffuse functions. Hf to Hg instead have cc-pwCVTZ-PP and cc-pwCVQZ-PP, with core potentials. The valence is correlated, with any shells just under it, and the rest is frozen. It isn't extrapolated to a complete basis.", "thermal_terms": "An ideal gas at 1 bar, of rigid rotors with PBE0-D3(BJ)'s unscaled harmonic vibrations. The entropy of modes under about 100 cm⁻¹ is damped by Grimme's formula. Only one conformer counts, so entropies and free energies of floppy molecules are rough. All the methods share these terms, and the spin–orbit shift.", "charges_and_bond_orders": "Intrinsic charges and spin populations come from the DFT code's own form of intrinsic atomic orbitals, and bond orders are Wiberg–Mayer indices in similar orbitals.", "spin_orbit_coupling": "Its shift is that of self-consistent two-component PBE0, in a triple-zeta basis with spin–orbit core potentials on heavy atoms. A light degenerate radical has its first-order lowering instead, and a free F, Cl or Br atom has its hydride's shift plus that lowering (an atom's from the DFT code's built-in PBE atom)."}, "check_against_measurements": "This reaction counts as unchecked, as the check had too few cases like it. On 16 measured enthalpies of reductive elimination (of H2, CH4, SiH4 or a halogen, mostly from groups 13 and 14), ωB97M-V is off by a mean of 11 kJ/mol (3.7%), and passes the marks that were set beforehand.", "check_of_the_search": "Of 139 random reactions that were searched again, with 2.5 times the effort and other random starts, 0 of 263 species and 2 of 32 saddles came out over 4 kJ/mol lower. The largest fall in a barrier was 41 kJ/mol (13%). The reaction enthalpies moved by a mean of 0.1 kJ/mol (0.04%). That leaves out 1 whose repeat hadn't ended.", "products_less_reactants": {"enthalpy_at_298_K_kJ_per_mol": {"ωB97M-V": 152.0, "PBE0-D3(BJ)": 154.5, "r²SCAN-D4": 161.2, "ωB97M(2)": 152.7, "CCSD(T)": 138.3}, "agreement": "The 5 values agree on its sign. They span 23 kJ/mol, or 15% of ωB97M-V's.", "its_parts_kJ_per_mol": {"ωB97M-V electronic energy": 156.9, "spin–orbit shift": 0.6, "PBE0-D3(BJ) zero-point energy": -9.5, "heating to 298 K": 4.1}, "PBE0-D3(BJ)_entropy_at_298_K_J_per_mol_K": 119, "ωB97M-V_Gibbs_energy_at_1_bar_kJ_per_mol": {"298 K": 117, "500 K": 93, "700 K": 69}, "D3(BJ)_dispersion's_part_of_PBE0's_value_kJ_per_mol": 4.2}, "barrier": {"path": "One step, in the reactant's spin, in which a hydrogen moves from the centre to the ligand, which leaves. No other mechanism was searched, and one may be faster.", "search": "It's the lowest found in 16 tries with the learned potential OrbMol-v2, refined in PBE0-D3(BJ). It was followed downhill to both sides in PBE0-D3(BJ) too.", "check_against_measurements": "This reaction counts as unchecked, as the check had too few cases like it. A check on 9 measured activation energies (of β-hydride elimination from alkyls of B, Al and Ga, and of the decay of SiH4, Si2H6 and GeH4) missed its marks, as only 5 gave a saddle in PBE0. With ωB97M-V added for such saddles, 9 of the same cases give one, and ωB97M-V is off by a mean of 10 kJ/mol (6.3%), and most on Si2H6, whose saddle lies under its products. Its changes between like molecules are 83% off, and too few are clear for a verdict.", "from_the_separate_reactants_to_the_saddle_without_tunnelling": {"enthalpy_at_298_K_kJ_per_mol": {"ωB97M-V": 183.9, "PBE0-D3(BJ)": 156.0, "r²SCAN-D4": 148.3, "ωB97M(2)": 183.4, "CCSD(T)": 165.1}, "agreement": "The 5 values agree on its sign. They span 36 kJ/mol, or 19% of ωB97M-V's.", "its_parts_kJ_per_mol": {"ωB97M-V electronic energy": 192.0, "spin–orbit shift": -0.5, "PBE0-D3(BJ) zero-point energy": -7.3, "heating to 298 K": -0.2}, "PBE0-D3(BJ)_entropy_at_298_K_J_per_mol_K": 8, "ωB97M-V_Gibbs_energy_at_1_bar_kJ_per_mol": {"298 K": 182, "500 K": 181, "700 K": 180}, "D3(BJ)_dispersion's_part_of_PBE0's_value_kJ_per_mol": -0.2}, "saddle_in_PBE0-D3(BJ)": {"imaginary_wavenumber_cm⁻¹": 632, "breaking": [{"bond": "In–H", "length_Å": 1.806, "order": 0.64}, {"bond": "In–I", "length_Å": 3.15, "order": 0.75}], "forming": [{"bond": "I–H", "length_Å": 2.024, "order": 0.32}], "moving_hydrogen's_intrinsic_charge_e": 0.0, "centre's_intrinsic_charge_e": 0.42, "atoms_Å": "In 0.000 0.000 0.000; H 0.376 -1.540 -0.723; H -0.565 0.840 1.496; I -0.925 -0.500 2.970"}}, "rates": {"method": "Transition-state theory for this one path, with no tunnelling or recrossing. It's capped where the step or its reverse would outrun the collisions of hard spheres 5 Å across. It's the forward rate alone, in the high-pressure limit, so a small molecule at a reactor's pressure can be far slower, and a surface far faster. The rates aren't checked against measurements, and an error of 10 kJ/mol changes one 8-fold at 300 °C. The methods share their entropies, whose error can be tenfold too, and isn't in the spread.", "200 °C": {"log10_of_the_rate_per_s": {"ωB97M-V": -7.0, "PBE0-D3(BJ)": -3.9, "r²SCAN-D4": -3.0, "ωB97M(2)": -6.9, "CCSD(T)": -4.9}, "spread_across_methods_in_powers_of_ten": 3.9, "in_ωB97M-V": {"set_by": "the saddle", "ΔH_kJ_per_mol": 183, "log10_of_the_prefactor_of_exp(−ΔH/RT)_per_s": 13.3}}, "300 °C": {"log10_of_the_rate_per_s": {"ωB97M-V": -3.4, "PBE0-D3(BJ)": -0.8, "r²SCAN-D4": -0.1, "ωB97M(2)": -3.3, "CCSD(T)": -1.6}, "spread_across_methods_in_powers_of_ten": 3.2, "in_ωB97M-V": {"set_by": "the saddle", "ΔH_kJ_per_mol": 183, "log10_of_the_prefactor_of_exp(−ΔH/RT)_per_s": 13.3}}, "400 °C": {"log10_of_the_rate_per_s": {"ωB97M-V": -0.8, "PBE0-D3(BJ)": 1.3, "r²SCAN-D4": 1.9, "ωB97M(2)": -0.8, "CCSD(T)": 0.6}, "spread_across_methods_in_powers_of_ten": 2.8, "in_ωB97M-V": {"set_by": "the saddle", "ΔH_kJ_per_mol": 182, "log10_of_the_prefactor_of_exp(−ΔH/RT)_per_s": 13.3}}}, "species": [{"species": "InH2I", "name": "dihydridoiodoindium", "formula": "H2IIn", "spin": "singlet", "starts_relaxed": {"by the learned potential": 16, "by DFT, until clearly higher": 3}, "in_PBE0-D3(BJ)": {"bonds_to_the_centre": [{"ligand": "H", "count": 2, "distances_Å": {"In–H": 1.709}, "bond_order": 0.91, "relaxed_force_constant_N_per_m": 199, "ligand's_intrinsic_charge_e": -0.17}, {"ligand": "I", "count": 1, "distances_Å": {"In–I": 2.674}, "bond_order": 1.07, "relaxed_force_constant_N_per_m": 140, "ligand's_intrinsic_charge_e": -0.25}], "angles_degrees": {"H–In–H": [132], "H–In–I": [114]}, "centre's_charge_e": {"intrinsic": 0.58, "Bader": 1.13}, "dipole_moment_D": 2.31, "highest_filled_level_eV": -7.32, "orbital_gap_eV": 5.22, "zero_point_energy_kJ_per_mol": 32.2, "entropy_at_298_K_J_per_mol_K": 295, "strongest_harmonic_infrared_bands_[cm⁻¹,km/mol]": [[199, 25], [522, 76], [567, 241], [1853, 91], [1864, 213]], "atoms_Å": "In 0.000 0.000 0.000; H 0.424 -1.181 -1.161; H -0.076 1.706 -0.072; I -0.674 -1.014 2.381"}}, {"species": "InH", "name": "indium monohydride", "formula": "HIn", "spin": "singlet", "spins_tried": ["singlet", "triplet"], "starts_relaxed": {"by the learned potential": 14, "by DFT, until clearly higher": 2}, "in_PBE0-D3(BJ)": {"bonds_to_the_centre": [{"ligand": "H", "count": 1, "distances_Å": {"In–H": 1.851}, "bond_order": 0.94, "relaxed_force_constant_N_per_m": 124, "ligand's_intrinsic_charge_e": -0.24}], "centre's_charge_e": {"intrinsic": 0.24, "Bader": 0.5}, "dipole_moment_D": 0.8, "highest_filled_level_eV": -5.7, "orbital_gap_eV": 3.95, "zero_point_energy_kJ_per_mol": 8.7, "entropy_at_298_K_J_per_mol_K": 208, "strongest_harmonic_infrared_bands_[cm⁻¹,km/mol]": [[1454, 933]], "atoms_Å": "In 0.000 0.000 0.000; H -0.971 0.899 1.295"}}, {"species": "HI", "name": "hydrogen iodide", "formula": "HI", "smiles": "I", "spin": "singlet"}], "run_times": ["search over shapes, conformers and spins, with the learned potential OrbMol-v2, 3 runs (2 to 4 atoms): 8 to 12 s each on 4 vCPUs (AMD EPYC).", "PBE0-D3(BJ) relaxations and vibrations, in the DFT code, 3 runs (2 to 4 atoms): 9 to 138 s each on 4 vCPUs (AMD EPYC).", "single points in four functionals, with PBE0's charges and bond orders, in the DFT code, 4 runs (2 to 4 atoms): 8 to 83 s each on 4 vCPUs (AMD EPYC).", "PBE0 single points without and with spin–orbit coupling, in the DFT code, 4 runs (2 to 4 atoms): 3 to 9 s each on 4 vCPUs (AMD EPYC).", "CCSD(T) in a triple-zeta basis, and MP2 in a quadruple-zeta one, in the DFT code, 2 runs (4 atoms): 15 to 17 s each on 8 vCPUs (AMD EPYC).", "CCSD(T) in a triple-zeta basis, and MP2 in a quadruple-zeta one, in the DFT code, 2 runs (2 atoms): 3 to 6 s each on 4 vCPUs (AMD EPYC).", "search for the saddle point, with the learned potential OrbMol-v2 (4 atoms): 41 s on 4 vCPUs (AMD EPYC).", "PBE0-D3(BJ) saddle search and vibrations, in the DFT code (4 atoms): 197 s on 4 vCPUs (AMD EPYC)."]}